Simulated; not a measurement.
{"title": "HF breaking the Si–Ge back bond of (*Ge)₂(*GeH)SiF, with H₂O as the proton's relay, on Si₀.₅Ge₀.₅(100)-(2×1), with one H on each dimer atom, at site 4", "sort": "cleavage of a back bond", "process": "chemical etching, by neutral molecules or atoms in a vacuum, with no ions, light or solvent", "equation": "(*Ge)₂(*GeH)SiF + HF(g) + H₂O(g) → (*Ge)(*GeH)SiF₂ + *GeH + H₂O(g)", "notation": "A star marks an atom that is bound to the rest of the solid, a dot a dangling bond, and (g) one molecule or atom in the gas.", "surface": "Si₀.₅Ge₀.₅(100)-(2×1), with one H on each dimer atom. On the reacting Si atom, F took the place of H.", "molecules": ["HF, hydrogen fluoride", "H₂O, water"], "series": [{"series": "A molecule breaks one of a surface atom's bonds (the etchant: HF; the surface: Si₀.₅Ge₀.₅(100)-(2×1), with one H on each dimer atom; the site: 4; the bond: to *Ge (a back bond); the atom's end groups: F; the atom's bonds to the solid: 3)", "what_changes": "the proton's relay", "here": "H₂O"}, {"series": "A molecule breaks one of a surface atom's bonds (the etchant: HF; the proton's relay: H₂O; the surface: Si₀.₅Ge₀.₅(100)-(2×1), with one H on each dimer atom; the site: 4; the atom's end groups: F; the atom's bonds to the solid: 3; the kind of bond: one to the solid)", "what_changes": "the bond", "here": "to *Ge (a back bond)"}, {"series": "A molecule breaks one of a surface atom's bonds (the etchant: HF; the proton's relay: H₂O; the atom's end groups: F; the atom's bonds to the solid: 3; the kind of bond: one to the solid)", "what_changes": "the surface and its site, and where an atom has unlike bonds the one that breaks", "here": "Si₀.₅Ge₀.₅(100)-(2×1), with one H on each dimer atom; site 4; (*Ge)₂(*GeH)SiF; bond to *Ge (a back bond)"}, {"series": "A molecule breaks one of a surface atom's bonds (the etchant: HF; the proton's relay: H₂O; the surface: Si₀.₅Ge₀.₅(100)-(2×1), with one H on each dimer atom; the site: 4; the atom's end groups at first: F; the kind of bond: one to the solid; the earlier steps' gas: HF)", "what_changes": "the number of earlier steps on that atom, and where an atom has unlike bonds the one that breaks", "here": "0, (*Ge)₂(*GeH)SiF, bond to *Ge (a back bond)"}], "method": {"slab": "The slab was cut from the bulk crystal, with 7 atomic layers and an H-capped back. The lowest 2 layers and their H are held. For this record DFT relaxed all but the 32 held atoms of the slab's 80 (Ge₂₈Si₂₈H₂₃F), in a periodic cell of 11.07 by 11.07 Å at 90° (1.22 nm²) that is 25 Å high. The cell's sides and the held atoms' places were set beforehand, with our DFT code, another plane-wave PAW code.", "dft": "Plane-wave PAW DFT in VASP 6.6.1, with a cutoff of 500 eV, a 2×2 mesh of k-points shifted from Γ by 0.5 and 0.5 of a step, Gaussian smearing of 0.01 eV and a dipole correction. Each gas is one molecule in a box, at the same cutoff. The PAW datasets are VASP's F_GW_new, Ge_GW, Ge_d, H_GW, O_GW_new and Si, whose projectors are applied in real space on slabs. Of an element's two, the one with the d shell as valence is for its atoms in the bonds that the search named, those that leave, those bound to N, O or F before the step, and a gas's. Structures were converged on r²SCAN+rVV10's own forces, to 0.03 eV/Å unless a doubt says otherwise, by our optimiser, in which a learned potential only chooses the next point. Each energy is then a single point from a fresh start, with its total moment held at a whole number. Where a closed shell on a slab had orbitals that polarise easily, or a narrow gap, a start with opposed moments was tried too, and a triplet if that won, if the gap was narrow or, in r²SCAN+rVV10, if one atom had filled and empty levels close together. A molecule with a small gap was tried at other total moments. Other methods began from r²SCAN+rVV10's moments, and on a slab kept an open shell's total. The lowest state is given, and that search can miss a lower one. The values in HSE06-D3(BJ), rev-vdW-DF2 and RPBE are such single points on r²SCAN+rVV10's structures, and not those methods' own minima or saddles. RPBE has no dispersion term, so can put a state that dispersion binds, as it does a large adsorbed molecule, far too high. Short launches in RPBE start each run, seed its spins, and print the charges of r²SCAN+rVV10's orbitals, which they then hold still. Their energies and forces, of which VASP can warn, aren't used. HSE06's exact exchange is on VASP's coarser grid (PRECFOCK = Fast), which by an estimate puts about 1% of such cases off by 0.02 to 0.05 eV, or over 10% of a small value.", "search": "Paths were searched with the potential PET-MAD (PET-MAD-S 1.6, learned from r²SCAN without spin), with D3(BJ) added. From 2 choices of reacting atoms it relaxed 169 poses with the bonds half made, tried to climb from 19 of them to saddles, and drove the bonds from 16 other starts, and found 17 paths, repeats included. 6 of the lowest paths were then tried in DFT. The record gives one that runs downhill from the gas if there is one, and otherwise the lowest, preferring those without side reactions. Each saddle has a negative curvature in DFT, and was followed down on both sides. A lower path, or another reaction altogether, may exist. Any barrier between the gas and the path's start wasn't searched for in DFT. Beside those counts, a second search from 32 new starts, with another learned potential, offered DFT two further paths. The lowest product was also sought by a second search, from new starts.", "clusters": "A value “on a cluster” is the slab's in HSE06-D3(BJ), plus the named method's less HSE06-D3(BJ)'s on H18F2Ge4OSi5, which is cut from each structure around the reacting atoms, with H on its 12 cut bonds. A gas is its own cluster. Those runs are PySCF's, all-electron and scalar-relativistic (X2C), with density fitting and no counterpoise correction. The functionals are in x2c-TZVPPall with added diffuse functions, and the VV10 and rVV10 terms are evaluated on densities that were converged without them. Whatever the cluster leaves out, such as most of a molecule's binding by dispersion, stays the hybrid's. As a test of the cut, the change from r²SCAN+rVV10 to HSE06-D3(BJ) in the reaction energy differs by 0.02 eV between cluster and slab, or 2% of that value. In six steps of deposition, ωB97M-V's values on a cluster lay a mean 0.07 eV (6%) from its values on the whole slab in our DFT code, mostly binding more, and 0.19 eV (25%) for one adsorption.", "zero_point_terms": "They are harmonic, from the vibrations of 15 atoms at and around the reacting bonds, with all the others held. DFT's are from central differences of 0.03 Å, which soften the turning of an X–H, so that a free H₂'s or HF's reads up to about 200i cm⁻¹. "}, "known_errors": ["Where 17 saddles from the same search were set against experiments, mostly for small molecules on silicon and metals, r²SCAN+rVV10's energy from the gas was off by 0.38 eV on average (70% of their mean size), and too low in 16. Against seven measured activation energies of eliminations from silanes, halodisilanes and germanes in the gas, r²SCAN+rVV10 with zero-point terms was off by 0.18 eV on average (8%), and missed our mark on the changes between like reactions (0.28 eV off, or about 100% of their mean size). On those molecules ωB97M-V (7%) and CCSD(T) (5%) met our marks. The highest step of one atom's removal didn't predict the measured activation energies of eight whole etches of Si and SiO₂, and missed our mark. Three of those, all by halogens or their atoms, had a stage for which no path to a stable product was found, and the other five were off by 0.8 eV on average (about 80%). These checks, and any counts of repeated searches, are from calculations in our DFT code, another code. The quickest 26 of 28 steps that were searched afresh in both codes had the same sort of outcome, though in one a search found only a part of the path. Their r²SCAN+rVV10 barriers and other energies differed by a mean 0.018 eV (under 2%), and by at most 0.05 eV but for two reaction energies (0.13 and 0.28 eV), whose searches probably found different products. The other 2 weren't compared.", "In a random 44 steps with a whole barrier, a harder search from another seed moved that by a mean 0.04 eV (3%), and lowered no highest saddle by over 0.05 eV, but in two it found only a barrier 0.3 or 0.5 eV (5 or 48%) higher. Of eight with a partial or stray path, it lowered one by 1.05 eV (75% of those barriers' mean). Of 11 with no barrier, it gave a saddle in one. ", "Energies are electronic ones, extrapolated to no smearing, with no zero-point, thermal or entropy terms and no spin–orbit coupling. They hold for this slab and coverage, and the slab's size wasn't varied for this case."], "doubts": ["The alloy is one random arrangement, with each layer half Ge and every dimer Si–Ge, whereas Ge gathers at a real face.", "Some of these results are doubtful; see the notes after them."], "reacting_bonds": {"mechanism_searched": "The reacting Si atom gains F, and the Ge atom from which it parts gains H. The proton goes by way of H₂O, which takes it and gives up one of its own.", "site_and_mechanism": "by a relay", "bonds_to_form": ["Si53–F81", "O83–H82", "Ge45–H84"], "bonds_to_break": ["F81–H82", "O83–H84", "Si53–Ge45"]}, "outcome": "One saddle was found on the path.", "values": [{"quantity": "barrier, for a later part of the step", "definition": "The energy of the saddle less that of the adsorbed complex. The path itself starts 0.80 eV above the latter, and no barrier between those two was calculated.", "eV": {"r²SCAN+rVV10": 0.99, "HSE06-D3(BJ)": 1.14, "rev-vdW-DF2": 0.97, "RPBE": 1.07, "ωB97M-V on a cluster": 1.14}, "agreement": "The slab's 3 methods with dispersion span 0.17 eV, or 17% of r²SCAN+rVV10's value.", "zero_point_term_to_add_eV": {"r²SCAN+rVV10": -0.08}}, {"quantity": "saddle's energy from the gas, for a later part of the step", "definition": "The energy of the saddle less that of the reactants apart. It's negative where the saddle lies below the gas's level.", "eV": {"r²SCAN+rVV10": 0.04, "HSE06-D3(BJ)": 0.33, "rev-vdW-DF2": 0.12, "RPBE": 1.0, "ωB97M-V on a cluster": 0.33}, "agreement": "The slab's 3 methods with dispersion agree on the sign, and span 0.29 eV. RPBE, without dispersion, has the same sign as r²SCAN+rVV10.", "zero_point_term_to_add_eV": {"r²SCAN+rVV10": 0.09}}, {"quantity": "reverse barrier, for a part of the step", "definition": "The energy of the saddle less that of the path's end.", "eV": {"r²SCAN+rVV10": 1.24, "HSE06-D3(BJ)": 1.26, "rev-vdW-DF2": 1.14, "RPBE": 1.25, "ωB97M-V on a cluster": 1.46}, "agreement": "The slab's 3 methods with dispersion span 0.12 eV, or 10% of r²SCAN+rVV10's value.", "zero_point_term_to_add_eV": {"r²SCAN+rVV10": 0.02}}, {"quantity": "adsorption energy", "definition": "The energy of the adsorbed complex less that of the reactants apart. It's negative where the gas binds, before it reacts. Only places near the reacting sites were searched.", "eV": {"r²SCAN+rVV10": -0.95, "HSE06-D3(BJ)": -0.81, "rev-vdW-DF2": -0.85, "RPBE": -0.07, "ωB97M-V on a cluster": -0.81}, "agreement": "The slab's 3 methods with dispersion agree on the sign, and span 0.14 eV, or 15% of r²SCAN+rVV10's value. RPBE, without dispersion, has the same sign as r²SCAN+rVV10.", "zero_point_term_to_add_eV": {"r²SCAN+rVV10": 0.18}}, {"quantity": "reaction energy", "definition": "The energy of the products apart less that of the reactants apart. It's negative where the step releases energy. The surface after was relaxed from this path's end, and may not be in its lowest form.", "eV": {"r²SCAN+rVV10": -0.84, "HSE06-D3(BJ)": -0.63, "rev-vdW-DF2": -0.7, "RPBE": -0.35, "ωB97M-V on a cluster": -0.8}, "agreement": "The slab's 3 methods with dispersion agree on the sign, and span 0.21 eV, or 25% of r²SCAN+rVV10's value. RPBE, without dispersion, has the same sign as r²SCAN+rVV10.", "zero_point_term_to_add_eV": {"r²SCAN+rVV10": 0.01}}, {"quantity": "reaction energy before anything leaves", "definition": "The energy of the path's end less that of the reactants apart.", "eV": {"r²SCAN+rVV10": -1.2, "HSE06-D3(BJ)": -0.94, "rev-vdW-DF2": -1.02, "RPBE": -0.25, "ωB97M-V on a cluster": -1.13}, "agreement": "The slab's 3 methods with dispersion agree on the sign, and span 0.26 eV, or 22% of r²SCAN+rVV10's value. RPBE, without dispersion, has the same sign as r²SCAN+rVV10.", "zero_point_term_to_add_eV": {"r²SCAN+rVV10": 0.07}}, {"quantity": "desorption energy of what leaves", "definition": "The energy of the products apart less that of the path's end. It includes the surface's relaxation afterwards, and no barrier to it was searched for.", "eV": {"r²SCAN+rVV10": 0.36, "HSE06-D3(BJ)": 0.31, "rev-vdW-DF2": 0.31, "RPBE": -0.1, "ωB97M-V on a cluster": 0.33}, "agreement": "The slab's 3 methods with dispersion agree on the sign, and span 0.05 eV, or 14% of r²SCAN+rVV10's value. RPBE, without dispersion, has the opposite sign to r²SCAN+rVV10.", "zero_point_term_to_add_eV": {"r²SCAN+rVV10": -0.06}}], "notes": ["A separate search over sites and conformers found no product of this equation alone that lies more than 0.05 eV below this path's.", "No rate is given, since the barrier or the vibrations that were calculated don't support one."], "states": {"about": "All of these are r²SCAN+rVV10's, unless a key names another method. An atom's number is its place in the cell, and a bonded neighbour is any atom within about 1.3 times the sum of the covalent radii, which at a saddle can be a mere contact. Energies count from the surface before the step, with any arriving gas far away. An imaginary wavenumber is from DFT's curvature along a direction that the optimiser's model gave, so its size is roughly a lower limit. Stiff vibrations are the harmonic ones above 1300 cm⁻¹, of the atoms around the reacting bonds alone. A slab's gap and edges are those of the whole thin slab at its k-points, surface states and underside included, so they aren't the material's own. Those points omit Γ, so they can overstate even the slab's gap, and serve only to compare states. Where a molecule has no bound empty level, its LUMO is a state of its box. The dipole is the whole cell's, and is positive where its positive end is on top. Bader's charges are left out where their basins were doubtful, and on a slab with covalent bonds between like atoms, where their signs can mislead. Hirshfeld's are on another scale, and are usually several times smaller. ", "in_order": [{"state": "the surface before the step", "is": "a minimum", "lengths_Å": {"Si53–Ge45": 2.39}, "stiff_vibrations_per_cm": [2087, 2091], "bonded_neighbours_Å": {"Ge45": "Si53 2.39, Si37 2.41, Si40 2.44, Ge52 2.45", "Si53": "F80 1.61, Ge46 2.38, Ge45 2.39, Ge50 2.45"}, "hirshfeld_charges_e": {"Ge45": -0.02, "Si53": 0.19}, "gap_eV": {"r²SCAN+rVV10": 1.64, "HSE06-D3(BJ)": 2.03}, "band_edges_from_the_vacuum_eV": {"r²SCAN+rVV10": {"highest_filled": -5.23, "lowest_empty": -3.58}, "HSE06-D3(BJ)": {"highest_filled": -5.44, "lowest_empty": -3.41}}, "dipole_e_Å": -0.11}, {"state": "the first arriving gas", "is": "a molecule of HF", "lengths_Å": {"F81–H82": 0.92}, "stiff_vibrations_per_cm": [4055], "bonded_neighbours_Å": {"F81": "H82 0.92", "H82": "F81 0.92"}, "hirshfeld_charges_e": {"F81": -0.22, "H82": 0.22}, "homo_lumo_gap_eV": {"r²SCAN+rVV10": 9.72, "HSE06-D3(BJ)": 10.73}}, {"state": "the second arriving gas", "is": "a molecule of H₂O", "lengths_Å": {"O83–H84": 0.96}, "stiff_vibrations_per_cm": [1629, 3778, 3882], "bonded_neighbours_Å": {"O83": "H84 0.96, H85 0.96", "H84": "O83 0.96"}, "hirshfeld_charges_e": {"O83": -0.31, "H84": 0.15}, "homo_lumo_gap_eV": {"r²SCAN+rVV10": 7.19, "HSE06-D3(BJ)": 7.95}}, {"state": "the adsorbed complex", "is": "a minimum off the path, the lowest that was found with the gas whole, which may lie at another site", "energy_eV": -0.95, "lengths_Å": {"O83–H82": 1.5, "F81–H82": 0.98, "O83–H84": 0.97, "H85–F80": 1.85, "F81–Si55": 2.77}, "stiff_vibrations_per_cm": [1638, 2092, 2097, 2849, 3634, 3701], "bonded_neighbours_Å": {"Si55": "H78 1.49, Si47 2.35, Si48 2.36, Ge54 2.44", "F80": "Si53 1.64", "F81": "H82 0.98", "H82": "F81 0.98", "O83": "H84 0.97, H85 0.97", "H84": "O83 0.97", "H85": "O83 0.97"}, "hirshfeld_charges_e": {"Si55": 0.08, "F80": -0.17, "F81": -0.18, "H82": 0.12, "O83": -0.21, "H84": 0.14, "H85": 0.14}, "gap_eV": {"r²SCAN+rVV10": 1.63, "HSE06-D3(BJ)": 2.02}, "dipole_e_Å": -0.04}, {"state": "the path's start", "is": "a minimum", "energy_eV": -0.15, "lengths_Å": {"Si53–F81": 1.74, "O83–H82": 1.05, "Ge45–H84": 3.62, "F81–H82": 1.36, "O83–H84": 0.98, "Si53–Ge45": 2.59}}, {"state": "the saddle", "is": "a saddle", "energy_eV": 0.04, "lengths_Å": {"Si53–F81": 1.65, "O83–H82": 0.99, "Ge45–H84": 1.97, "F81–H82": 1.67, "O83–H84": 1.11, "Si53–Ge45": 3.22}, "angles_deg": {"H82–F81–Si53": 129, "Ge45–Si53–F81": 80, "F81–H82–O83": 138, "H84–O83–H82": 100, "O83–H84–Ge45": 163, "Si53–Ge45–H84": 68}, "stiff_vibrations_per_cm": [1573, 1645, 2056, 2080, 3197, 3429], "bonded_neighbours_Å": {"Ge45": "H84 1.97, Si37 2.41, Si40 2.45, Ge52 2.47", "Si53": "F80 1.63, F81 1.65, Ge50 2.41, Ge46 2.43", "F81": "Si53 1.65", "H82": "O83 0.99", "O83": "H82 0.99, H85 0.99, H84 1.11", "H84": "O83 1.11, Ge45 1.97"}, "hirshfeld_charges_e": {"Ge45": -0.09, "Si53": 0.28, "F81": -0.16, "H82": 0.17, "O83": -0.09, "H84": 0.08}, "gap_eV": {"r²SCAN+rVV10": 1.47, "HSE06-D3(BJ)": 1.83}, "dipole_e_Å": 0.13}, {"state": "the path's end", "is": "a minimum", "energy_eV": -1.2, "lengths_Å": {"Si53–F81": 1.62, "O83–H82": 0.97, "Ge45–H84": 1.55, "F81–H82": 1.9, "O83–H84": 2.97, "Si53–Ge45": 3.59}, "stiff_vibrations_per_cm": [1614, 1989, 2079, 2108, 3711, 3831], "bonded_neighbours_Å": {"Ge45": "H84 1.55, Si37 2.38, Si40 2.40, Ge52 2.43", "Si53": "F80 1.62, F81 1.62, Ge50 2.42, Ge46 2.44", "F81": "Si53 1.62", "H82": "O83 0.97", "O83": "H85 0.96, H82 0.97", "H84": "Ge45 1.55"}, "hirshfeld_charges_e": {"Ge45": 0.05, "Si53": 0.33, "F81": -0.16, "H82": 0.12, "O83": -0.26, "H84": -0.08}, "gap_eV": {"r²SCAN+rVV10": 1.75, "HSE06-D3(BJ)": 2.15}, "dipole_e_Å": -0.01}, {"state": "the surface after the step", "is": "a minimum", "lengths_Å": {"Si53–F81": 1.6, "Ge45–H84": 1.54, "Si53–Ge45": 3.59}, "stiff_vibrations_per_cm": [2018, 2083, 2102], "bonded_neighbours_Å": {"Ge45": "H84 1.54, Si37 2.38, Si40 2.40, Ge52 2.44", "Si53": "F81 1.60, F80 1.61, Ge50 2.42, Ge46 2.44", "F81": "Si53 1.60", "H84": "Ge45 1.54"}, "hirshfeld_charges_e": {"Ge45": 0.04, "Si53": 0.33, "F81": -0.19, "H84": -0.08}, "gap_eV": {"r²SCAN+rVV10": 1.75, "HSE06-D3(BJ)": 2.15}, "band_edges_from_the_vacuum_eV": {"r²SCAN+rVV10": {"highest_filled": -5.38, "lowest_empty": -3.63}, "HSE06-D3(BJ)": {"highest_filled": -5.62, "lowest_empty": -3.47}}, "dipole_e_Å": -0.2}, {"state": "the leaving gas", "is": "a molecule of H₂O", "lengths_Å": {"O83–H82": 0.96}, "stiff_vibrations_per_cm": [1634, 3780, 3884], "bonded_neighbours_Å": {"H82": "O83 0.96", "O83": "H85 0.96, H82 0.96"}, "hirshfeld_charges_e": {"H82": 0.15, "O83": -0.31}, "homo_lumo_gap_eV": {"r²SCAN+rVV10": 7.19, "HSE06-D3(BJ)": 7.96}}]}, "structures": {"about": "Positions in Å of the reacting groups and the atoms that hold them, with the vacuum along +z. The minima and saddles are r²SCAN+rVV10's. The slab is periodic in its plane, so two bonded atoms may be printed a cell apart.", "the path's start": "Si37 8.30 5.55 12.39; Si40 11.06 2.81 12.59; Ge45 9.74 4.39 13.94; Ge46 12.37 6.96 13.99; Ge50 8.70 7.79 15.17; Ge52 7.83 3.36 15.13; Si53 10.62 6.27 15.49; F80 11.14 7.29 16.70; F81 10.78 5.00 16.67; H82 11.09 3.68 16.72; O83 11.42 2.70 16.92; H84 10.95 2.02 16.40; H85 12.40 2.60 16.70", "the saddle": "Si37 8.36 5.54 12.44; Si40 11.04 2.76 12.54; Ge45 9.77 4.31 13.95; Ge46 12.33 7.01 14.06; Ge50 8.59 7.99 15.18; Ge52 7.83 3.33 15.12; Si53 10.62 6.83 15.77; F80 11.15 7.97 16.80; F81 10.54 5.65 16.92; H82 11.29 4.15 16.95; O83 11.38 3.37 16.36; H84 10.97 3.79 15.42; H85 12.32 3.08 16.28", "the path's end": "Si37 8.28 5.56 12.34; Si40 11.11 2.71 12.53; Ge45 9.58 4.13 13.73; Ge46 12.37 7.03 14.08; Ge50 8.65 7.96 15.18; Ge52 7.79 3.34 15.18; Si53 10.69 6.82 15.83; F80 11.21 7.86 16.94; F81 10.56 5.50 16.77; H82 10.93 3.65 16.60; O83 11.08 2.78 16.21; H84 10.51 5.12 14.47; H85 11.27 2.20 16.96"}, "notes_on_the_results": {"doubts": ["The path's start lies 0.80 eV above the adsorbed complex. No path up to it was converged, so a higher saddle may lie there.", "At the path's start F81–H82 parted already. No saddle was located for that, and one may lie higher."]}, "run_times": ["search for the step's paths with the learned potential PET-MAD and D3(BJ) (85 atoms): 1,012 s on 16 vCPUs (Intel Xeon).", "starts for a second search with the learned potential PET-MAD and D3(BJ) (85 atoms): 228 s on 8 vCPUs (AMD EPYC).", "searches for saddles and their ends with a learned potential, and not DFT (85 atoms): 28 s on one shared H100.", "single points on a second search's paths with the learned potential PET-MAD and D3(BJ) (85 atoms): 57 s on 4 vCPUs (AMD EPYC).", "search for the lowest product with the learned potential PET-MAD and D3(BJ), 2 runs (82 to 85 atoms): 174 to 230 s each on 16 vCPUs (AMD EPYC).", "first guesses at the step's saddles with the learned potential PET-MAD and D3(BJ) (82 atoms): 240 s on 16 vCPUs (Intel Xeon).", "relaxations with a learned potential, and not DFT (82 atoms): 23 s on one shared H100.", "checks of the proposed structures with the learned potential PET-MAD and D3(BJ) (82 atoms): 12 s on 8 vCPUs (AMD EPYC).", "single points of a molecule or a capped cluster in HSE06-D3(BJ), ωB97M-V, r²SCAN+rVV10, in a triple-zeta basis, in PySCF, 5 runs (25 to 30 atoms): 256 to 400 s each on 16 vCPUs (AMD EPYC).", "single points of a molecule or a capped cluster in HSE06-D3(BJ), ωB97M-V, r²SCAN+rVV10, in a triple-zeta basis, in PySCF, 3 runs (2 to 3 atoms): 7 to 12 s each on 8 vCPUs (AMD EPYC)."]}